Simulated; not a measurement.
{"step": "CHCHC* → CHCC* + H*", "face": "ZrSi₂(021)", "about": "Part of a network of reactions for the thermal atomic layer deposition of ZrSi2 on itself. The slab was cut from the crystal at rev-vdW-DF2's lattice (a = 3.698, b = 14.789, c = 3.674 Å), and is 8.9 Å thick, with its lowest 56% of atoms held and Si outermost. In rev-vdW-DF2 it had the lowest surface energy, by only 2.8%, of 36 endings of 9 low-index faces that aren't polar, each in its smallest cell, at chemical potentials midway between those of the film's equilibria with its two neighbouring solids. In rev-vdW-DF2's tests of this slab with Cl, CO and an adatom, a finer k-mesh than the energies' moved an energy of adsorption by up to 0.02 eV (1.3%), a wider cell (where the site was the same) by 0.03 eV (2.3%), and more held layers by 0.10 eV (7.1%), where the percentages are of those energies' mean size. By rev-vdW-DF2's static energies this ending would take up more Si even at the film's Si-poor limit, so a lone fragment here binds to a face that would probably be partly covered.", "method": "Plane-wave PAW DFT in our DFT code. rev-vdW-DF2 made the structures and vibrations, from starts that learned potentials proposed, and r²SCAN+rVV10, optB88-vdW and RPBE are single points on those structures. optB88-vdW is close kin to rev-vdW-DF2, so their agreement shows little, and RPBE has no dispersion, so it binds large fragments too weakly. A star marks what is adsorbed. Each fragment is alone in its cell on a clean face, where a film that grows is crowded and rough. Energies are electronic, with no zero-point energy unless they say so. The slab is Zr18Si36, with its lowest 30 atoms held, in a cell of 0.92 nm² by 25 Å, with a dipole correction. Its k-mesh is 2×2 shifted for structures and 3×3 for energies, which are extrapolated from a Gaussian smearing of 0.2 eV. Each energy had a search for lower electronic states. rev-vdW-DF2's also tested for a magnet, and the other methods have spin only where it found one. Wavenumbers are with the slab held still, so by the reduced mass the stretch of a bond to one of its atoms is too low, by up to about half where that atom is much the lighter. Reactants and products are each at their lowest found, and apart, from runs that aren't among those timed here. Atoms count as bonded within 1.22 times the sum of their covalent radii plus 0.1 Å, and hollows of different stacking aren't told apart.", "search": "The learned potential PET-MAD began 18 scans and 40 guesses with the bonds half made, and refined the lowest, which it also tried at 24 other places. Another learned potential climbed from 32 copies of the lowest tops. DFT tried 2 of the lowest paths, and a lower one may exist. Moves between sites and conformers are taken to be faster than the step. One calculator jumped between all these structures, which is the likely cause of any warning on its trajectory's energy.", "known_errors": ["Against 15 barriers of small molecules on Ru, Rh, Ir and NiAl, derived from measurements (three are those of functionals that match molecular beams, one of them RPBE), the mean absolute error was 0.41 eV (46% of the mean size) in rev-vdW-DF2, 0.50 (55%) in r²SCAN+rVV10, 0.35 (39%) in optB88-vdW and 0.16 (18%) in RPBE. On average rev-vdW-DF2 put the 7 from the gas 0.56 eV (77%) too low, the 5 splittings on the surface 0.29 eV (31%) too low and the 3 recombinations 0.28 eV (22%) too high. In rev-vdW-DF2, 29 differences between them of over 0.2 eV (0.87 on average) were 58% off, and 86% had the right sign. So rev-vdW-DF2 missed our pass mark (0.2 eV and 25%, with differences under 50% off and 85% right in sign). RPBE met it. Trends between faces are barely tested. No measured case had a halogen, a precursor or a large ligand, or was on Mo or a silicide.", "A random 162 steps were searched again on PET-MAD alone, about three times as hard and from another seed. In rev-vdW-DF2 its top was over 0.1 eV lower (about 14% of a typical barrier) in 24, and that much higher in 11. Only 10 of the lower ones were converged saddles that lead to the products, and those were at most 0.5 eV lower.", "As a test of the program alone, VASP made r²SCAN+rVV10 single points on the same structures for 1099 steps of smaller fragments without spin. Its barriers differed from our DFT code's by a mean 0.004 eV (0.6% of their mean size), and by at most 0.03."], "outcome": "The top is a saddle that was converged on DFT's forces, with a negative curvature along its mode. DFT relaxations from its two sides gave the structures before and after it. Those could stop at 0.05 eV/Å, so either may be a shelf and no true minimum.", "top_above_the_reactants_eV": {"rev-vdW-DF2": 1.46, "r²SCAN+rVV10": 1.52, "optB88-vdW": 1.52, "RPBE": 1.57, "range": "0.11 eV, 7% of their mean size (0.06 eV without RPBE)"}, "reaction_energy_eV": {"rev-vdW-DF2": 0.22, "r²SCAN+rVV10": 0.15, "optB88-vdW": 0.23, "RPBE": 0.3, "range": "0.15 eV, 67% of their mean size (0.08 eV without RPBE)", "signs": "agree"}, "rates": {"about": "By transition-state theory, at kT/h over the highest in free energy of the top and the two sides, with no tunnelling, diffusion or count of equivalent paths. Where two fragments meet, a constant is per site, and is to be multiplied by both coverages. The adsorbate's atoms vibrate harmonically on a rigid slab, with imaginary modes and those under 50 cm⁻¹ raised to that, which understates the entropy of what is loosely bound.", "°C": [200, 300, 400], "forward": {"rev-vdW-DF2_zero_point_change_to_the_top_eV": -0.18, "rev-vdW-DF2_prefactor_over_the_top_at_300_°C_per_s": "1.0e+13", "log10_rate_constant_per_s": {"rev-vdW-DF2": [-0.6, 1.8, 3.6], "r²SCAN+rVV10": [-1.3, 1.2, 3.1], "optB88-vdW": [-1.3, 1.3, 3.1], "RPBE": [-1.9, 0.8, 2.7], "range": [1.3, 1.0, 0.9], "range_without_RPBE": [0.7, 0.6, 0.5]}}, "backward": {"rev-vdW-DF2_zero_point_change_to_the_top_eV": -0.05, "rev-vdW-DF2_prefactor_over_the_top_at_300_°C_per_s": "4.9e+12", "log10_rate_constant_per_s": {"rev-vdW-DF2": [0.0, 2.3, 3.8], "r²SCAN+rVV10": [-1.5, 1.0, 2.8], "optB88-vdW": [-0.6, 1.7, 3.4], "RPBE": [-0.4, 1.9, 3.5], "range": [1.5, 1.3, 1.0], "range_without_RPBE": [1.5, 1.3, 1.0]}}}, "in_rev-vdW-DF2": {"apart": {"CHCHC*": "C to 1 Si and 2 Zr; C to 1 Zr; C to 1 Si and 1 Zr", "CHCC*": "C to 1 Si and 2 Zr; C to 1 Zr; C to 1 Si and 1 Zr", "H*": "H to 1 Si and 1 Zr"}, "along_the_path": {"before": {"eV_against_the_top_on_the_structures_mesh": -0.4, "parting_C2–H3_Å": 1.1, "bonded": "C to 1 Si and 2 Zr; C to 1 Zr; C to 1 Si and 1 Zr"}, "top": {"eV_against_the_top_on_the_structures_mesh": 0.0, "parting_C2–H3_Å": 1.38, "bonded": "C to 1 Si and 2 Zr; C to 2 Zr; H to 1 Si and 1 Zr; C to 1 Si and 1 Zr"}, "after": {"eV_against_the_top_on_the_structures_mesh": -1.07, "parting_C2–H3_Å": 2.92, "bonded": "C to 1 Si and 2 Zr; C to 1 Zr; H to 1 Si and 1 Zr; C to 1 Si and 1 Zr"}}, "at_the_top": {"bonds_to_the_slab_Å": {"C1–Si(s)": [1.77], "C1–Zr(s)": [2.38, 2.48], "C2–Zr(s)": [2.43, 2.62], "H3–Si(s)": [1.88], "H3–Zr(s)": [2.18], "C4–Si(s)": [1.85], "C4–Zr(s)": [2.44]}, "own_bonds_Å": {"C1–C2": 1.33, "C2–H3": 1.38, "C2–C4": 1.43, "C4–H5": 1.1}, "bader_charge_e": -2.41, "bader_charges_e": {"C1": -1.18, "C2": -0.26, "H3": -0.14, "C4": -0.9, "H5": 0.07}, "work_function_eV": {"clean": 4.95, "with_it": 4.57}, "d_band_centre_of_the_bonded_atoms_when_clean_eV": 1.31, "largest_move_of_a_slab_atom_Å": 0.49, "wavenumbers_cm-1": "783i 256 313 348 391 486 552 624 667 904 1073 1129 1192 1584 3023", "structure_Å": "C1 0.00 0.00 0.62; C2 1.22 -0.53 0.69; H3 1.24 -1.89 0.43; C4 2.54 -0.02 0.80; H5 2.74 0.68 1.63; Zr(s) 1.44 1.17 -1.02; Zr(s) -0.42 -1.73 -0.97; Si(s) -1.45 0.91 0.19; Si(s) 1.80 -3.40 -0.55; Si(s) 3.82 -0.39 -0.49"}}, "run_times": ["a search for a fragment's poses with the learned potential PET-MAD (59 atoms): 241 s on 16 vCPUs (AMD EPYC).", "a search for a step's saddles with the learned potential PET-MAD (59 atoms): 464 s on 16 vCPUs (AMD EPYC).", "rev-vdW-DF2 search for a saddle and its ends in our DFT code, with the learned potential PET-MAD choosing the steps (59 atoms): 354 s on 16 vCPUs (Intel Xeon).", "rev-vdW-DF2 relaxation of a slab in our DFT code (54 atoms): 18 s on 16 vCPUs (AMD EPYC).", "rev-vdW-DF2 single point on a slab in our DFT code, with a search for lower electronic states, 3 runs (54 to 59 atoms): 11 to 139 s each on 16 vCPUs (AMD EPYC).", "r²SCAN+rVV10 single point on a slab in our DFT code, with a search for lower electronic states, 2 runs (54 to 59 atoms): 62 to 105 s each on 16 vCPUs (AMD EPYC, Intel Xeon).", "optB88-vdW single point on a slab in our DFT code, with a search for lower electronic states, 2 runs (54 to 59 atoms): 50 to 121 s each on 16 vCPUs (Intel Xeon).", "RPBE single point on a slab in our DFT code, with a search for lower electronic states, 2 runs (54 to 59 atoms): 16 to 21 s each on 16 vCPUs (AMD EPYC).", "searches for saddles and their ends with a learned potential, and not DFT (59 atoms): 14 s on one shared H100.", "rev-vdW-DF2 force constants of an adsorbate by finite differences in our DFT code (59 atoms): 192 s on 16 vCPUs (AMD EPYC)."]}